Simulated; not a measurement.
{"formula": "In8As7P", "space_group": "F-43m", "property": "surface energy and band edges", "of": {"face": "(1 1 0)", "terminations": ["In4As4, with In4As3P at 2.14 Å beneath it as cut", "In4As3P, with In4As4 at 2.14 Å beneath it as cut"]}, "method": {"name": "r²SCAN+rVV10 on a slab, with HSE06 for the band edges that are marked so", "program": "dft", "known_error": "In our tests on ten faces, ionisation energies were on average 0.4 eV off in HSE06 and 0.8 in r²SCAN, and up to 1.1 and 1.7 too low (MgO), and seven faces' affinities 0.3 and 0.4 eV off on average, and up to 0.9 and 1.2; the surface energy is untested."}, "notes": ["The cut breaks 6.7 In–As (2.62 to 2.64 Å) and 1.0 In–P (2.58 Å) bonds per nm², for the two new faces together.", "The slab's two sides differ, so its energy and stress are their means, and any pair of numbers is in the order of the terminations.", "The slab is bare and stoichiometric. A learned potential (PET-OMat) chose its cut and starting positions, from which r²SCAN+rVV10 relaxed it, with its middle held. A reconstruction may have been missed."], "caution": "The crystal's structure or ground state is in some doubt; see the notes after the results.", "structure": {"cell": {"a": 12.114}, "sites": [["In", "16e", 0.1251, 0.1251, 0.1251], ["In", "16e", 0.6228, 0.6228, 0.6228], ["As", "4a", 0, 0, 0], ["As", "24g", 0.5004, 0.25, 0.25], ["P", "4b", 0.5, 0.5, 0.5]], "relaxed_in": "r²SCAN+rVV10", "starting_structure": "an ordered model of a disordered alloy, made by putting other elements into a structure from the Materials Project or the Crystallography Open Database and relaxing it with the learned potential PET-OMat", "slab": {"atoms": 80, "thickness_A": 21.4, "surface_cell": {"a": 8.57, "b": 12.11, "gamma": 90.0}}}, "values": {"mean_surface_energy_J_per_m2": 0.71, "ionisation_energy_eV": [5.12, 5.12], "electron_affinity_eV": [4.89, 4.89], "ionisation_energy_hse06_eV": [5.25, 5.25], "electron_affinity_hse06_eV": [4.72, 4.72], "mean_tensile_surface_stress_averaged_over_directions_N_per_m": 0.5, "outer_atoms_move_out_from_slab_middle_A": [{"In": -0.48, "As": 0.28}, {"In": -0.46, "As": 0.29, "P": 0.13}]}, "ground_state": {"method": "r²SCAN+rVV10", "program": "dft", "energy_above_hull_meV_per_atom": 2, "magnetic_order": "none"}, "notes_on_the_results": {"notes": ["The remaining notes are on the crystal's structure and ground state.", "In r²SCAN+rVV10, a gap as narrow as this crystal's is often half the real one, or less."]}, "run_times": {"this_property": ["The learned potential PET-OMat, first guess at the structure, which DFT may not use (16 atoms): 8 s on 4 vCPUs (AMD EPYC).", "The learned potential PET-OMat, screening and relaxations of candidate slabs, 4 runs (at most 128 atoms): from 46 s (1 face) to 2.9 min (7 faces) on 16 vCPUs, summing to 6.2 min.", "r²SCAN+rVV10 single point, 19 runs: from 23 s (32 atoms, 16 k-points, cell with vacuum) to 5.3 min (80 atoms, 28 k-points, cell with vacuum) on 16 vCPUs (AMD EPYC), summing to 34 min.", "r²SCAN+rVV10 single point, 5 runs: from 38 s (32 atoms, 4 k-points, cell with vacuum) to 64 s (16 atoms, 80 k-points) on 4 vCPUs (AMD EPYC), summing to 4.1 min.", "r²SCAN+rVV10 relaxation in a fixed cell, 4 runs (cell with vacuum): from 33 s (32 atoms, 9 k-points, 4 steps) to 1.8 min (80 atoms, 6 k-points, 5 steps) on 16 vCPUs (AMD EPYC), summing to 4.1 min.", "r²SCAN+rVV10 single point with band energies, 2 runs (cell with vacuum): 1.8 min (48 atoms, 16 k-points, bands at 16 k-points) and 4.2 min (80 atoms, 12 k-points, bands at 14 k-points) on 16 vCPUs (AMD EPYC).", "r²SCAN+rVV10 single point with band energies (16 atoms, 4×4×4 k-mesh, bands at 1 k-point): 16 s on 4 vCPUs (AMD EPYC).", "HSE06 single point (16 atoms, 4×4×4 k-mesh): 41 s on 16 vCPUs (AMD EPYC).", "HSE06 single point with band energies (16 atoms, 4×4×4 k-mesh, bands at 2 k-points): 91 s on 16 vCPUs (AMD EPYC).", "HSE06 single point, 2 runs (4 k-points, cell with vacuum): 14 min (32 atoms) and 46 min (48 atoms) on 16 vCPUs (AMD EPYC).", "Together these used 30 vCPU-hours.", "These runs were for 6 cuts of its faces together."]}}